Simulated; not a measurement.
{"material": "Cu(111) on GaN(10−10) (wurtzite structure)", "family": "metal films on covalent crystals", "design": {"metal": "Cu(111)", "substrate": "GaN(10-10)"}, "interface": "Cu(111) on GaN(10−10) (wurtzite structure)", "metal_structure": "fcc", "model": "A clean film on a clean face, at 0 K. It is strained to a common cell with at least six of its atoms to a layer, and never to a smaller one or a multiple of that, even where the two lattices match, so it usually meets the face at many different sites. The work of adhesion is the work to part them, or twice the metal's surface energy if that is less. The contact angle follows from it by the Young–Dupré equation.", "method": "r²SCAN+rVV10 with PAW at 450 eV, in the DFT code. The learned potential PET-MAD searched for the face's reconstruction and the film's placing, and DFT relaxed the lowest that it found, with the ceramic's lower half held and the film's outer layers rigid. There is no dipole correction. Each material's crystal and surface energy, and an insulator's band edges, were calculated once beforehand, and aren't among this design's timed runs.", "check_against_measurements": {"summary": "This method failed its check. The work of adhesion was compared with published wetting, mostly read at second hand. Nearly all is of liquid drops, whose works were divided by 0.78, the median ratio of the liquids' measured tensions to the calculated surface energies. On 27 pairs, changes were 0.65 J/m² off, where 0.45 was allowed and predicting none gives 0.61, and the values were 0.7 J/m² too high on average, perhaps because the measured faces were oxidised. Changes of metal on one crystal were 0.44 off, against 0.70, and changes of crystal 0.92, against 0.36. The angle was not scored, and the height and the barrier are unchecked. Only six of the listed crystals were compared, and no film of Sb, Bi or a compound.", "properties": {}}, "work_of_adhesion_J_per_m2": 1.95, "work_to_part_J_per_m2": 1.95, "work_to_part_before_sides_relax_J_per_m2": 2.53, "work_to_part_by_PET_MAD_J_per_m2": 1.61, "given_back_as_sides_relax_J_per_m2": {"film": 0.13, "ceramic": 0.45}, "contact_angle_degrees": 87, "metal_surface_energy_J_per_m2": 1.85, "ceramic_surface_energy_mean_of_both_faces_J_per_m2": 2.07, "first_layer_above_highest_ceramic_atom_angstrom": 2.06, "first_layer_to_nearest_ceramic_atom": {"Cu–Ga": {"least_angstrom": 2.37, "mean_angstrom": 2.7, "film_atoms": 12, "film_atoms_near_the_least": 7, "near_means_within_angstrom": 0.35}, "Cu–N": {"least_angstrom": 2.06, "mean_angstrom": 2.68, "film_atoms": 12, "film_atoms_near_the_least": 4, "near_means_within_angstrom": 0.35}}, "in_the_top_angstrom_of_a_cell_of_the_bare_face": "2 N and 2 Ga", "area_angstrom2": 65.7, "film_principal_strains": [0.0272, -0.0289], "angle_as_laid_between_film_shortest_in_plane_bond_and_face_shortest_repeat_degrees": 31.4, "k_mesh": [5, 2, 1], "electron_barrier_with_HSE06_edges_eV": 1.51, "ceramic_HSE06_gap_on_its_mesh_eV": 3.25, "barrier_range_over_the_middle_atoms_eV": 0.43, "barrier_definition": "The bulk's HSE06 conduction edge, lined up on the electrostatic potential at the slab's middle atoms, less the slab's r²SCAN+rVV10 Fermi level. The range is the span of those atoms' line-ups. That span is between single sites of a thin, relaxed slab, and isn't the mean's error. In 173 test designs the innermost atoms alone moved the mean by at most about 0.25 eV.", "bulk_HSE06_and_r2SCAN_edges_seconds_on_16_CPUs": 12, "structure_relaxed_by_PET_MAD": {"cell_angstrom": [[0.0, 5.173, 0.0], [-12.705, 0.0, 0.0], [0.0, 0.0, 25.677]], "elements": ["Ga", "Ga", "Ga", "Ga", "N", "N", "N", "N", "Ga", "Ga", "Ga", "Ga", "N", "N", "N", "N", "Ga", "Ga", "Ga", "Ga", "N", "N", "N", "N", "Ga", "Ga", "Ga", "Ga", "N", "N", "N", "N", "Ga", "Ga", "Ga", "Ga", "N", "N", "N", "N", "Ga", "Ga", "Ga", "Ga", "N", "N", "N", "N", "Cu", "Cu", "Cu", "Cu", "Cu", "Cu", "Cu", "Cu", "Cu", "Cu", "Cu", "Cu", "Cu", "Cu", "Cu", "Cu", "Cu", "Cu", "Cu", "Cu", "Cu", "Cu", "Cu", "Cu", "Cu", "Cu", "Cu", "Cu", "Cu", "Cu", "Cu", "Cu", "Cu", "Cu", "Cu", "Cu", "Cu", "Cu", "Cu", "Cu", "Cu", "Cu", "Cu", "Cu", "Cu", "Cu", "Cu", "Cu"], "positions_angstrom": [[-9.53, 0.158, 5.717], [-6.354, 0.158, 5.717], [-3.177, 0.158, 5.717], [-0.001, 0.158, 5.717], [-9.53, 1.953, 5.5], [-6.354, 1.953, 5.5], [-3.178, 1.953, 5.5], [-0.002, 1.953, 5.5], [-7.942, 2.57, 6.298], [-4.766, 2.57, 6.298], [-1.59, 2.57, 6.298], [-11.118, 2.57, 6.298], [-7.942, 4.512, 6.34], [-4.765, 4.512, 6.34], [-1.589, 4.512, 6.34], [-11.118, 4.512, 6.34], [-7.941, 0.008, 8.232], [-4.764, 0.008, 8.232], [-1.588, 0.008, 8.232], [-11.117, 0.008, 8.232], [-7.941, 1.957, 8.232], [-4.764, 1.957, 8.232], [-1.588, 1.957, 8.232], [-11.117, 1.957, 8.232], [-9.528, 2.586, 9.108], [-6.352, 2.581, 9.11], [-3.178, 2.586, 9.107], [0.001, 2.59, 9.103], [-9.532, 4.536, 9.126], [-6.352, 4.533, 9.133], [-3.176, 4.537, 9.125], [0.0, 4.542, 9.138], [-9.529, 5.17, 10.996], [-6.355, 5.146, 11.018], [-3.184, 5.174, 10.994], [0.0, 5.189, 11.011], [-9.54, 1.942, 10.963], [-6.352, 1.922, 10.962], [-3.174, 1.946, 10.962], [-0.001, 1.961, 10.964], [-7.938, 2.575, 11.843], [-4.771, 2.582, 11.848], [-1.586, 2.616, 11.844], [-11.124, 2.614, 11.851], [-7.956, 4.504, 11.881], [-4.753, 4.514, 11.903], [-1.594, 4.563, 11.918], [-11.118, 4.562, 11.937], [-14.769, 2.769, 14.174], [-14.677, 5.37, 13.787], [-16.914, 4.13, 13.882], [-18.983, 2.74, 14.073], [-16.835, 6.688, 14.059], [-18.97, 5.438, 13.989], [-21.045, 4.142, 13.872], [-23.176, 2.771, 14.159], [-21.11, 6.691, 14.072], [-23.288, 5.377, 13.8], [-12.615, 4.059, 13.994], [-12.626, 6.751, 14.009], [-13.256, 2.812, 16.102], [-13.28, 5.379, 16.02], [-15.413, 4.138, 16.035], [-17.484, 2.823, 16.064], [-15.382, 6.629, 16.082], [-17.517, 5.372, 16.055], [-19.624, 4.109, 16.048], [-21.713, 2.83, 16.086], [-19.622, 6.661, 16.097], [-21.766, 5.35, 16.003], [-23.866, 4.115, 16.071], [-23.852, 6.637, 16.068], [-11.788, 2.8, 18.121], [-11.788, 5.386, 18.121], [-13.905, 4.093, 18.121], [-16.022, 2.8, 18.121], [-13.905, 6.679, 18.121], [-16.022, 5.386, 18.121], [-18.14, 4.093, 18.121], [-20.258, 2.8, 18.121], [-18.14, 6.679, 18.121], [-20.258, 5.386, 18.121], [-22.375, 4.093, 18.121], [-22.375, 6.679, 18.121], [-14.611, 2.8, 20.177], [-14.611, 5.386, 20.177], [-16.728, 4.093, 20.177], [-18.846, 2.8, 20.177], [-16.728, 6.679, 20.177], [-18.846, 5.386, 20.177], [-20.963, 4.093, 20.177], [-23.081, 2.8, 20.177], [-20.963, 6.679, 20.177], [-23.081, 5.386, 20.177], [-12.493, 4.093, 20.177], [-12.493, 6.679, 20.177]]}, "structure_relaxed_by_DFT": {"cell_angstrom": [[0.0, 5.173, 0.0], [-12.705, 0.0, 0.0], [0.0, 0.0, 25.677]], "elements": ["Ga", "Ga", "Ga", "Ga", "N", "N", "N", "N", "Ga", "Ga", "Ga", "Ga", "N", "N", "N", "N", "Ga", "Ga", "Ga", "Ga", "N", "N", "N", "N", "Ga", "Ga", "Ga", "Ga", "N", "N", "N", "N", "Ga", "Ga", "Ga", "Ga", "N", "N", "N", "N", "Ga", "Ga", "Ga", "Ga", "N", "N", "N", "N", "Cu", "Cu", "Cu", "Cu", "Cu", "Cu", "Cu", "Cu", "Cu", "Cu", "Cu", "Cu", "Cu", "Cu", "Cu", "Cu", "Cu", "Cu", "Cu", "Cu", "Cu", "Cu", "Cu", "Cu", "Cu", "Cu", "Cu", "Cu", "Cu", "Cu", "Cu", "Cu", "Cu", "Cu", "Cu", "Cu", "Cu", "Cu", "Cu", "Cu", "Cu", "Cu", "Cu", "Cu", "Cu", "Cu", "Cu", "Cu"], "positions_angstrom": [[-9.53, 0.158, 5.717], [-6.354, 0.158, 5.717], [-3.177, 0.158, 5.717], [-0.001, 0.158, 5.717], [-9.53, 1.953, 5.5], [-6.354, 1.953, 5.5], [-3.178, 1.953, 5.5], [-0.002, 1.953, 5.5], [-7.942, 2.57, 6.298], [-4.766, 2.57, 6.298], [-1.59, 2.57, 6.298], [-11.118, 2.57, 6.298], [-7.942, 4.512, 6.34], [-4.765, 4.512, 6.34], [-1.589, 4.512, 6.34], [-11.118, 4.512, 6.34], [-7.941, 0.008, 8.232], [-4.764, 0.008, 8.232], [-1.588, 0.008, 8.232], [-11.117, 0.008, 8.232], [-7.941, 1.957, 8.232], [-4.764, 1.957, 8.232], [-1.588, 1.957, 8.232], [-11.117, 1.957, 8.232], [-9.528, 2.582, 9.111], [-6.352, 2.579, 9.112], [-3.178, 2.583, 9.109], [0.001, 2.587, 9.103], [-9.531, 4.532, 9.115], [-6.352, 4.53, 9.125], [-3.174, 4.533, 9.114], [0.001, 4.538, 9.126], [-9.526, 5.165, 10.988], [-6.348, 5.14, 11.013], [-3.177, 5.171, 10.985], [0.005, 5.185, 10.998], [-9.535, 1.934, 10.949], [-6.346, 1.912, 10.946], [-3.168, 1.94, 10.948], [0.005, 1.954, 10.947], [-7.933, 2.558, 11.851], [-4.764, 2.563, 11.859], [-1.577, 2.606, 11.848], [-11.121, 2.599, 11.861], [-7.951, 4.487, 11.852], [-4.745, 4.496, 11.867], [-1.586, 4.558, 11.888], [-11.114, 4.554, 11.907], [-14.781, 2.77, 14.154], [-14.69, 5.377, 13.748], [-16.939, 4.138, 13.856], [-18.993, 2.742, 14.044], [-16.853, 6.681, 14.04], [-18.993, 5.437, 14.004], [-21.058, 4.147, 13.842], [-23.187, 2.78, 14.146], [-21.12, 6.691, 14.046], [-23.308, 5.386, 13.761], [-12.635, 4.061, 13.99], [-12.635, 6.752, 13.981], [-13.254, 2.81, 16.074], [-13.271, 5.384, 15.994], [-15.4, 4.14, 16.004], [-17.479, 2.821, 16.031], [-15.378, 6.633, 16.051], [-17.506, 5.37, 16.03], [-19.616, 4.103, 16.023], [-21.711, 2.829, 16.055], [-19.621, 6.666, 16.073], [-21.754, 5.353, 15.975], [-23.858, 4.124, 16.04], [-23.846, 6.641, 16.039], [-11.793, 2.799, 18.075], [-11.793, 5.386, 18.075], [-13.91, 4.093, 18.075], [-16.028, 2.799, 18.075], [-13.91, 6.679, 18.075], [-16.028, 5.386, 18.075], [-18.146, 4.093, 18.075], [-20.263, 2.799, 18.075], [-18.146, 6.679, 18.075], [-20.263, 5.386, 18.075], [-22.38, 4.093, 18.075], [-22.38, 6.679, 18.075], [-14.616, 2.799, 20.131], [-14.616, 5.386, 20.131], [-16.734, 4.093, 20.131], [-18.851, 2.799, 20.131], [-16.734, 6.679, 20.131], [-18.851, 5.386, 20.131], [-20.969, 4.093, 20.131], [-23.086, 2.799, 20.131], [-20.969, 6.679, 20.131], [-23.086, 5.386, 20.131], [-12.499, 4.093, 20.131], [-12.499, 6.679, 20.131]]}, "run_times": ["search of a film's placings with PET-MAD (96 atoms): 68 s on 16 vCPUs (AMD EPYC).", "r²SCAN+rVV10 relaxation of a slab, 5 runs (48 to 96 atoms): 53 to 242 s each on 16 vCPUs (AMD EPYC, Intel Xeon).", "r²SCAN+rVV10 levels of a slab (96 atoms): 67 s on 16 vCPUs (AMD EPYC)."]}